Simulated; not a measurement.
{"formula": "Mg30ZnAlO32", "space_group": "P4/mmm", "property": "orbital make-up of the electronic states", "method": {"name": "r²SCAN, with Löwdin's projections of the states", "program": "our DFT code", "known_error": "In our tests on 61 crystals, our DFT code and VASP agreed within 0.05 eV on a centre and 1 point on a share nine times in ten, but another choice of orbitals often changes a share by 10 to 60% of itself, and typically moves a centre by 0.1 eV, or by 0.3 for an early metal's d and 0.7 for a metal's p."}, "notes": ["Our DFT code projects the states on free atoms' orbitals, made orthogonal by Löwdin's method, and our own script averages over energy, so counts and shares are approximate.", "A shell's centre is the mean energy of the middle 80% of its filled states, over all its element's atoms, and its marks are the means around their 10% and 90% points. Its count includes its share of the bonds, so a formally empty shell has one too.", "In our tests against measurement (in arXiv:1505.05245 and arXiv:2007.11150), r²SCAN put the d states of Zn and Cd 1.6 to 3.2 eV too high.", "Energies are from the Fermi level, and states are counted down to −12 eV, or −17 for Zn 3d. A shell may have gaps between its marks, so its centre is a mean and needn't be a level. Weight in a distant band can pull a mark far out, and the centre too.", "Densities of states are of both spins, and are converged to about 5%, except beside narrow peaks and in dips. Those at the Fermi level are averaged over about 0.1 eV, so beside a steep edge they take in its tail."], "caution": "Some of these results are doubtful; see the notes after them.", "values": {"filled_shells": {"Zn 3d": {"electrons_per_atom": 10.0, "centre_eV": -9.55, "lower_mark_eV": -10.1, "upper_mark_eV": -7.8}, "Al 3p": {"electrons_per_atom": 0.7, "centre_eV": -9.29, "lower_mark_eV": -10.0, "upper_mark_eV": -7.4}, "O 2p": {"electrons_per_atom": 5.5, "centre_eV": -7.51, "lower_mark_eV": -9.6, "upper_mark_eV": -6.2}}, "states_at_the_fermi_level_per_eV_per_atom": 0.067, "mean_states_per_eV_per_atom_in_ranges_from_the_fermi_level": {"−1.5 to 0 eV": 0.01, "−0.3 to 0 eV": 0.041, "0 to 0.3 eV": 0.052, "0 to 1.5 eV": 0.028}, "shares_at_the_fermi_level_percent": {"O 2p": 23, "Al 3p": 1, "the rest": 76}, "states_at_the_fermi_level_per_eV_per_atom_of_its_element": {"Zn 3d": 0.005, "Al 3p": 0.045, "O 2p": 0.03}}, "structure": {"cell": {"a": 8.428, "c": 8.449}, "sites": [["Mg", "1a", 0, 0, 0], ["Mg", "1b", 0, 0, 0.5], ["Mg", "2e", 0, 0.5, 0.5], ["Mg", "2f", 0, 0.5, 0], ["Mg", "4j", 0.2501, 0.2501, 0], ["Mg", "4k", 0.2495, 0.2495, 0.5], ["Mg", "8s", 0.25, 0, 0.2493], ["Mg", "8t", 0.25, 0.5, 0.2487], ["Zn", "1c", 0.5, 0.5, 0], ["Al", "1d", 0.5, 0.5, 0.5], ["O", "2g", 0, 0, 0.2515], ["O", "2h", 0.5, 0.5, 0.2789], ["O", "4i", 0, 0.5, 0.2544], ["O", "4l", 0.2486, 0, 0], ["O", "4m", 0.2515, 0, 0.5], ["O", "4n", 0.2401, 0.5, 0], ["O", "4o", 0.2613, 0.5, 0.5], ["O", "8r", 0.2504, 0.2504, 0.2507]], "relaxed_in": "r²SCAN", "starting_structure": "a calculated one from the Materials Project"}, "ground_state": {"method": "r²SCAN", "program": "our DFT code", "energy_above_hull_meV_per_atom": 58, "magnetic_order": "none"}, "notes_on_the_results": {"notes": ["What a shell has below the lowest energy that is counted, as in the 2s bands of N, O and F, is left out, so its count can be short. That limit may run through a band here, so the marks and centres of Al 3p may depend on it.", "Within 1.5 eV of the Fermi level the density of states, per eV and atom and averaged over about 0.1 eV, is highest (0.08) at +1.20 eV. It stays above half of that from +1.12 to +1.43 eV. Unaveraged, it is under 0.002, as in a gap or a very light band, from about −5.57 to −0.62 eV.", "The rest of the states lies in shells that aren't named, such as most elements' outer s, or in no orbital, as between the atoms. At the Fermi level it is so large that the named shells are a poor description. Most metals' empty p shells aren't projected on, so their neighbours' counts and shares take in part of that weight.", "The remaining notes are on the crystal's structure and ground state.", "The ground state's Fermi level lies about 0.7 eV above a gap of about 4.9 eV, with 1 electron between them for every 64 atoms, and about 0.2 eV below a gap of about 0.7 eV, with 1 hole between them for every 64 atoms."]}, "run_times": {"this_property": ["Our DFT code, r²SCAN single point with density of states (64 atoms, 5×5×5 k-mesh, 8×8×8 k-mesh for the density of states): 1.9 min on 16 vCPUs (Intel Xeon)."]}}